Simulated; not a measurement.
{"formula": "LiMnPO4", "space_group": "Cmcm", "property": "surface energy and band edges", "of": {"face": "(0 1 0)", "termination": "half a plane of O, with Li at 0.70 Å beneath it as cut"}, "method": {"name": "r²SCAN+U (U = 1.7 eV on Mn) on a slab, with HSE06 for the band edges that are marked so", "program": "dft", "known_error": "Magnets with a gap are untested, and on ten faces of other crystals ionisation energies were on average 0.8 eV too low in r²SCAN and 0.4 eV off in HSE06, and up to 1.7 and 1.1 too low. No slab in those tests had a U."}, "notes": ["The slab was started in the crystal's magnetic order, and no other was tried at the face.", "The band edges are the crystal's own, and leave out the face's states in the gap.", "The moments are sizes, for each element's outermost atoms, however deep those lie. Each is within a sphere whose radius is about 0.4 of its atom's shortest bond, so a change in that bond at the face changes the value by that alone.", "The cut leaves half of one plane on each side, and a face that ends in a whole plane can have very different values.", "The cut breaks 11.5 Mn–O (2.13 Å) bonds per nm², for the two new faces together.", "With a U, the d or f electrons at a face may have several states, and no other was sought.", "The slab is bare and stoichiometric. A learned potential (PET-OMat) chose its cut and starting positions, from which r²SCAN+U relaxed it, with its middle held. A reconstruction may have been missed.", "The remaining notes are on the crystal's structure and ground state.", "In our tests on oxides of divalent Mn or Ni, the gap in r²SCAN with a U was mostly too narrow, by up to 1.8 eV.", "r²SCAN+U can choose the wrong magnetic order, or give one to a crystal that really has none."], "values": {"surface_energy_J_per_m2": 0.75, "ionisation_energy_eV": 7.13, "electron_affinity_eV": 2.78, "ionisation_energy_hse06_eV": 7.85, "electron_affinity_hse06_eV": 2.44, "gap_at_face_eV": 3.83, "empty_surface_states_below_conduction_bottom_eV": 0.53, "tensile_surface_stress_averaged_over_directions_N_per_m": 2.4, "outer_atoms_move_out_from_slab_middle_A": {"O": -0.09}, "moment_within_spheres_of_topmost_atoms_μB": {"Mn": 4.18}, "their_moment_within_spheres_in_the_crystal_μB": {"Mn": 4.25}}, "structure": {"cell": {"a": 5.59, "b": 8.386, "c": 6.227}, "sites": [["Li", "4c", 0, 0.3354, 0.25], ["Mn", "4a", 0, 0, 0], ["P", "4c", 0, 0.6459, 0.25], ["O", "8f", 0, 0.2521, 0.5473], ["O", "8g", 0.2214, 0.5316, 0.25]], "relaxed_in": "r²SCAN+U (U = 1.7 eV on Mn)", "starting_structure": "a calculated one from the Materials Cloud three-dimensional crystals database, as copied in the data set Massive Atomic Diversity", "slab": {"atoms": 70, "thickness_A": 21.0, "surface_cell": {"a": 5.59, "b": 6.23, "gamma": 90.0}}}, "ground_state": {"method": "r²SCAN+U", "program": "dft", "energy_above_hull_meV_per_atom": 17, "magnetic_order": "antiferromagnetic"}, "notes_on_the_results": {"notes": ["The remaining notes are on the crystal's structure and ground state.", "The crystal lies 17 meV per atom above another structure of this formula, a measured one (COD 9011037) in space group Pnma."]}, "run_times": {"this_property": ["The learned potential PET-OMat, first guess at the structure, which DFT may not use (14 atoms): 10 s on 4 vCPUs (AMD EPYC).", "The learned potential PET-OMat, screening and relaxations of candidate slabs, 5 runs: from 1.9 min (at most 96 atoms, 1 face) to 8.8 min (at most 200 atoms, 1 face) on 16 vCPUs, summing to 23 min.", "r²SCAN+U relaxation in a fixed cell, 6 runs (spin-polarised, cell with vacuum): from 21 s (42 atoms, 9 k-points, 4 steps) to 95 s (84 atoms, 8 k-points, 7 steps) on 16 vCPUs (AMD EPYC), summing to 5.5 min.", "r²SCAN+U single point, 10 runs (spin-polarised): from 13 s (28 atoms, 48 k-points) to 77 s (112 atoms, 8 k-points, cell with vacuum) on 16 vCPUs (AMD EPYC), summing to 5.6 min.", "r²SCAN+U single point, 2 runs (14 atoms, spin-polarised): 20 s (80 k-points) and 23 s (96 k-points) on 4 vCPUs (AMD EPYC).", "r²SCAN+U single point with band energies, 3 runs (spin-polarised, cell with vacuum): from 85 s (70 atoms, 16 k-points, bands at 22 k-points) to 2.5 min (112 atoms, 8 k-points, bands at 18 k-points) on 16 vCPUs (AMD EPYC), summing to 5.6 min.", "r²SCAN+U single point with band energies, 2 runs (14 atoms, bands at 1 k-point, spin-polarised): 8 s (45 k-points) and 10 s (48 k-points) on 4 vCPUs (AMD EPYC).", "HSE06 single point with band energies (14 atoms, 45 k-points, bands at 3 k-points, spin-polarised): 22 s on 16 vCPUs (AMD EPYC).", "HSE06 single point, 3 runs (6 k-points, spin-polarised, cell with vacuum): from 85 s (42 atoms) to 4.1 min (70 atoms) on 16 vCPUs (AMD EPYC), summing to 7.5 min.", "Together these used 13 vCPU-hours.", "These runs were for 3 cuts of its faces together."]}}